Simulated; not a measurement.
{"reaction": "[Zn(C₃H₄N₂)(H₂O)₅]²⁺ + C₃H₄N₂ ⇌ [Zn(C₃H₄N₂)₂(H₂O)₄]²⁺ + H₂O", "what": "Binding of C₃H₄N₂, to give Zn(II) with 2 × imidazole, at a net charge of +2", "ligand": {"name": "imidazole", "as_a_neutral_molecule": "C₃H₄N₂", "SMILES_without_its_movable_protons,_and_with_its_donors_numbered": "c1c[n-:1]c[n:2]1"}, "about": "An equilibrium in water at 25 °C and infinite dilution, of the sort that decides what wet etches, cleans and polishes dissolve and keep in solution. A complex here has one central atom, and is given in its lowest form found, with whatever number of bound waters that has. Ions and ligands are crossed to fill series, so many of these species would really precipitate, polymerise or react further, or form too slowly to be seen, and none of that is considered.", "series": ["Binding of C₃H₄N₂, to give M(II) with 2 × imidazole, at a net charge of +2", "Binding of L, with a charge of 0, to give Zn(II) with 2 × L, at a net charge of +2", "Binding of C₃H₄N₂, to give Zn(II) with n × imidazole, at a net charge of +2"], "method": {"solvent": "There are two models of the water, both inside a continuum. The fuller one gives each solute 12 explicit outer waters, beyond any that are bound to its centre. The other has no outer waters. The continuum has no hydrogen bonds, and hydrates small or highly charged ions too weakly, so without outer waters a reaction that neutralises charge is often too favourable by many powers of ten.", "structures": "The learned potential OrbMol-v2, with a cheap continuum and corrections from DFT, searched the number of bound waters, the donors, the protons' places, the shape and the conformation. The lowest forms were then relaxed in B3LYP-D4 by PySCF, in C-PCM water with SMD's radii, with def2-SVP on H to F, def2-TZVP on heavier atoms (less the main groups' f functions), and diffuse functions on N, chalcogens and halogens. They were ranked by their free energy in ωB97M-V, the main method, less 8 kJ/mol for each bound water, which is our estimate of its gain from outer waters. The lowest was given outer waters, as were any close second and any likely form with one or two more bound waters, which may last only among outer ones. The lowest of those was then taken, by that method and the potential's vibrations, or by DFT's own where those were in doubt. It's used in every method. The model with no outer waters uses the form from which that cluster was begun, which needn't be its own lowest. Except under its clusters, a species is described below as it is with no outer waters.", "outer_waters": "The learned potential searched about 250 arrangements of the outer waters on that form, and B3LYP-D4 relaxed the whole of the likeliest cluster in which the solute keeps its protons and ligands. Its vibrations are from one-sided differences of DFT's forces, less the potential's estimate of their anharmonic error. A solute X has the chemical potential of X(H₂O)₁₂, less that of (H₂O)₁₂ at a twelfth of the liquid's concentration. One minimum so stands for the liquid's many arrangements. Bound waters may come off as it relaxes, which leaves more than 12 outer ones, and those further ones are subtracted at water's own chemical potential. The solute's conformation isn't searched again among the waters, so it may keep an inner hydrogen bond that they would really open. A free ligand, or an ion with only water's ligands, usually has the mean of two or three independent searches. Any CCSD(T) value with outer waters is ωB97M-V's, plus what CCSD(T) changes in the reaction without them, in which each proton is for this counted as H₃O⁺ less H₂O. There is none if a species has another form among the waters.", "free_energies": "All methods share the terms for nuclear motion: a rigid rotor with B3LYP-D4's unscaled harmonic vibrations, from differences of its forces, with Grimme's free-rotor entropy for modes under about 100 cm⁻¹. Small imaginary wavenumbers, which waters' nearly free turns often give, count as real. The terms include the spin's multiplicity and the symmetry number, which for a complex and its clusters is that of its donors on the nearest ideal polyhedron, halved if it's chiral and its ligand isn't. A linear complex has the whole molecule's, if that is larger. Other forms, conformers and orbital degeneracy aren't counted. Solutes are at 1 mol/L, and water is the pure liquid.", "energies": "Final energies are single points by PySCF, in the def2-TZVPD basis with density fitting, in SMD's continuum of water at 25 °C, with SMD18's radii for Br and I and at least 2 Å for each metal. Elements past Kr have def2's scalar-relativistic core potentials, and there is no other relativity, no spin–orbit coupling and no counterpoise correction. The second continuum is C-PCM, with 1.2 times the van der Waals radii (1.32 Å for H, and at least 2.4 Å for metals) and no surface tensions. The values in a vacuum are on the same structures. There most ions with two or more negative charges don't bind their last electrons, which only the basis holds in.", "water": "With outer waters, a water molecule's chemical potential is the step from (H₂O)₁₂ to (H₂O)₁₃, by the means of about 16 searches of each. Without them, it's that of one molecule in the continuum, at 55.34 mol/L.", "properties": "Charges, spins and Wiberg's bond orders are of ωB97M-V's orbitals in SMD, in intrinsic atomic orbitals that are built on the free atoms' Hartree–Fock orbitals. The frontier levels are that calculation's too, where the lowest empty one is often a diffuse state, and the dipole is about the centre of mass.", "tests": "Of 464 species that were searched again with twice the starts, 13 came out over 14 kJ/mol lower with outer waters, which is 2.5 powers of ten in a constant, and 13 as much higher. The largest fall was 25 kJ/mol. Of 925 searches of outer waters on ions that had several, 1 ended over 25 kJ/mol above their middle one, or the lower of two. Such a stray is left out, but wouldn't be noticed in a complex with a ligand, which nearly always has only one. In 189 reactions with no outer waters, ωB97M-V/def2-QZVPPD was 2.9 kJ/mol from the main method on average (4.2% of their free energies' mean size). In 189 reactions with no outer waters, ωB97M-V by Psi4 was 0.9 kJ/mol from the main method on average (1.3% of their free energies' mean size).", "runs": "The runs below include those on rival forms, whose warnings needn't apply to the forms that are used."}, "results": [{"model": "with 12 outer waters", "equation": "[Zn(C₃H₄N₂)(H₂O)₅]²⁺ + C₃H₄N₂ ⇌ [Zn(C₃H₄N₂)₂(H₂O)₄]²⁺ + H₂O", "known_error": "Against 553 binding constants that were measured, or follow from measured constants, ωB97M-V's values with 12 outer waters were 2.5 powers of ten off on average (50% of their mean size), with a mean error of +1.8. The other methods' average misses were: PBE0-D3(BJ) 3.3, r²SCAN-D4 2.9, CCSD(T) 2.5 (on 131). Between like-charged cases that differ only in the ion or the ligand, the 2741 changes were off by 67% of their measured mean size, and 92% of the 1754 of a power of ten or more had the right sign. Within one oxidation state, the 2708 changes were off by 67% of their measured mean size, and 92% of the 1736 of a power of ten or more had the right sign. The check of ωB97M-V, whose marks were 2 powers of ten, 50% and 85%, was missed. For the 270 with a ligand that we class, like this one, as binding by one donor, the mean error was +0.3, with a standard deviation of 1.9. For the 78 with this case's charges, the mean error was +2.4, with a standard deviation of 1.8. For the 45 with this ion, the mean error was +2.7, with a standard deviation of 2.1. For the 24 with this ligand, the mean error was +1.0, with a standard deviation of 1.2.", "scatter": "Independent searches of one solute's outer waters scatter by about 6 kJ/mol, which here is a standard deviation of about 1.5 in the value.", "log₁₀ K of binding": {"ωB97M-V": 3.9, "PBE0-D3(BJ)": 3.4, "r²SCAN-D4": 3.0}, "agreement": "The 3 methods agree in sign, and span 0.9, or 23% of ωB97M-V's value. They share the structures and the model of the water, whose errors aren't in that spread."}, {"model": "with no outer waters", "equation": "[Zn(C₃H₄N₂)(H₂O)₅]²⁺ + C₃H₄N₂ ⇌ [Zn(C₃H₄N₂)₂(H₂O)₄]²⁺ + H₂O", "known_error": "Against 553 binding constants that were measured, or follow from measured constants, ωB97M-V's values with no outer waters were 9.3 powers of ten off on average (185% of their mean size), with a mean error of +9.3. The other methods' average misses were: PBE0-D3(BJ) 10.0, r²SCAN-D4 10.1, LC-ωPBE-D3(BJ) 10.4, CCSD(T) 9.1 (on 188). Between like-charged cases that differ only in the ion or the ligand, the 2741 changes were off by 121% of their measured mean size, and 93% of the 1754 of a power of ten or more had the right sign. Within one oxidation state, the 2708 changes were off by 120% of their measured mean size, and 93% of the 1736 of a power of ten or more had the right sign. The check of ωB97M-V, whose marks were 2 powers of ten, 50% and 85%, was missed. For the 270 with a ligand that we class, like this one, as binding by one donor, the mean error was +6.9, with a standard deviation of 5.1. For the 78 with this case's charges, the mean error was +4.3, with a standard deviation of 3.5. For the 45 with this ion, the mean error was +8.0, with a standard deviation of 5.3. For the 24 with this ligand, the mean error was +1.2, with a standard deviation of 1.1.", "log₁₀ K of binding": {"ωB97M-V": 3.0, "PBE0-D3(BJ)": 3.3, "r²SCAN-D4": 2.5, "LC-ωPBE-D3(BJ)": 3.9}, "agreement": "The 4 methods agree in sign, and span 1.4, or 47% of ωB97M-V's value. They share the structures and the model of the water, whose errors aren't in that spread.", "in_another_continuum": {"ωB97M-V in C-PCM": 6.2}}], "free_energy's_parts_kJ_per_mol": {"ωB97M-V energy in a vacuum": -128.4, "ωB97M-V SMD solvation": 96.5, "B3LYP-D4 nuclear motion, with spin and symmetry": 15.0, "total with no outer waters": -17.0, "ωB97M-V change to the model with outer waters": -5.3, "total with 12 outer waters": -22.3}, "species": [{"species": "[Zn(C₃H₄N₂)(H₂O)₅]²⁺", "spin": "singlet", "coordination_number": 6, "shape": "octahedral", "opposite_each_other": ["H₂O and H₂O", "H₂O and H₂O", "H₂O and ring N of C₃H₄N₂"], "bonds_to_the_centre": [{"donor": "ring N of C₃H₄N₂", "B3LYP-D4_lengths_Å": [2.046], "ωB97M-V_bond_orders": [0.18]}, {"donor": "H₂O", "B3LYP-D4_lengths_Å": [2.155, 2.161, 2.163, 2.165, 2.168], "ωB97M-V_bond_orders": [0.11, 0.1, 0.1, 0.1, 0.1]}], "ωB97M-V_charges_e": {"Zn": 1.56, "C₃H₄N₂": 0.12, "H₂O, on average": 0.06}, "the_ligands'_movable_protons_are_on": {"ring N": 1}, "most_positive_proton": {"on": "O", "ωB97M-V_charge_e": 0.432, "B3LYP-D4_bond_length_Å": 0.971}, "ωB97M-V_levels_eV": {"highest filled": -9.369, "lowest empty": 0.349}, "ωB97M-V_dipole_D": 6.66, "ωB97M-V_SMD_solvation_energy_kJ_per_mol": -833.8, "B3LYP-D4_zero_point_energy_kJ_per_mol": 513.7, "symmetry_number": 4, "searched": {"relaxations by the learned potential": 528, "constitutions ranked by DFT": 22, "forms that DFT began to relax": 11}, "other_forms": [{"form": "[Zn(C₃H₄N₂)(H₂O)₄]²⁺", "spin": "singlet", "shape": "trigonal bipyramidal", "donors": {"ring N of C₃H₄N₂": 1, "H₂O": 4}, "the_ligands'_movable_protons_are_on": {"ring N": 1}, "free_energy_above_it_with_no_outer_waters_kJ_per_mol": {"ωB97M-V": 0.8, "PBE0-D3(BJ)": -2.7, "r²SCAN-D4": 3.1, "LC-ωPBE-D3(BJ)": -5.6}}], "forms_compared_with_outer_waters": {"about": "Each is from its own search, and as DFT left it. Their free energies are by ωB97M-V and the learned potential's vibrations, and are unsure by about 10 kJ/mol. ", "forms": [{"form": "[Zn(C₃H₄N₂)(H₂O)₅]²⁺", "spin": "singlet", "shape": "octahedral", "donors": {"ring N of C₃H₄N₂": 1, "H₂O": 5}, "the_ligands'_movable_protons_are_on": {"ring N": 1}, "free_energy_kJ_per_mol": 0}, {"form": "[Zn(C₃H₄N₂)(H₂O)₄]²⁺", "spin": "singlet", "shape": "trigonal bipyramidal", "donors": {"ring N of C₃H₄N₂": 1, "H₂O": 4}, "the_ligands'_movable_protons_are_on": {"ring N": 1}, "free_energy_kJ_per_mol": 4}]}, "its_clusters_with_outer_waters": [{"hydrogen_bonds_given_to_the_outer_waters": 10, "hydrogen_bonds_taken_from_them": 3, "ωB97M-V_charge_on_them_e": 0.49, "B3LYP-D4_bonds_to_the_centre_Å": {"ring N of C₃H₄N₂": [2.079], "H₂O": [2.128, 2.152, 2.17, 2.188, 2.222]}, "ωB97M-V_chemical_potential_less_that_with_no_outer_waters_kJ_per_mol": -20.9}]}, {"species": "C₃H₄N₂", "spin": "singlet", "the_ligands'_movable_protons_are_on": {"ring N": 1}, "most_positive_proton": {"on": "N", "ωB97M-V_charge_e": 0.364, "B3LYP-D4_bond_length_Å": 1.018}, "ωB97M-V_most_negative_donor's_charge_e": -0.49, "ωB97M-V_levels_eV": {"highest filled": -8.855, "lowest empty": 1.302}, "ωB97M-V_dipole_D": 5.42, "ωB97M-V_SMD_solvation_energy_kJ_per_mol": -39.2, "B3LYP-D4_zero_point_energy_kJ_per_mol": 186.9, "symmetry_number": 1, "searched": {"relaxations by the learned potential": 132, "constitutions ranked by DFT": 1, "forms that DFT began to relax": 1}, "its_clusters_with_outer_waters": [{"hydrogen_bonds_given_to_the_outer_waters": 1, "hydrogen_bonds_taken_from_them": 1, "ωB97M-V_charge_on_them_e": -0.06, "ωB97M-V_chemical_potential_less_that_with_no_outer_waters_kJ_per_mol": 12.3}, {"hydrogen_bonds_given_to_the_outer_waters": 1, "hydrogen_bonds_taken_from_them": 2, "ωB97M-V_charge_on_them_e": -0.07, "ωB97M-V_chemical_potential_less_that_with_no_outer_waters_kJ_per_mol": 14.3}, {"hydrogen_bonds_given_to_the_outer_waters": 1, "hydrogen_bonds_taken_from_them": 2, "ωB97M-V_charge_on_them_e": -0.08, "ωB97M-V_chemical_potential_less_that_with_no_outer_waters_kJ_per_mol": 11.4}]}, {"species": "[Zn(C₃H₄N₂)₂(H₂O)₄]²⁺", "spin": "singlet", "coordination_number": 6, "shape": "octahedral", "opposite_each_other": ["H₂O and H₂O", "H₂O and ring N of C₃H₄N₂", "H₂O and ring N of C₃H₄N₂"], "bonds_to_the_centre": [{"donor": "ring N of C₃H₄N₂", "B3LYP-D4_lengths_Å": [2.069, 2.072], "ωB97M-V_bond_orders": [0.17, 0.16]}, {"donor": "H₂O", "B3LYP-D4_lengths_Å": [2.188, 2.191, 2.21, 2.216], "ωB97M-V_bond_orders": [0.09, 0.09, 0.09, 0.09]}], "ωB97M-V_charges_e": {"Zn": 1.55, "C₃H₄N₂, on average": 0.11, "H₂O, on average": 0.06}, "the_ligands'_movable_protons_are_on": {"ring N": 2}, "most_positive_proton": {"on": "O", "ωB97M-V_charge_e": 0.43, "B3LYP-D4_bond_length_Å": 0.971}, "ωB97M-V_levels_eV": {"highest filled": -9.268, "lowest empty": 0.371}, "ωB97M-V_dipole_D": 8.25, "ωB97M-V_SMD_solvation_energy_kJ_per_mol": -745.7, "B3LYP-D4_zero_point_energy_kJ_per_mol": 639.6, "symmetry_number": 2, "searched": {"relaxations by the learned potential": 220, "constitutions ranked by DFT": 10, "forms that DFT began to relax": 9}, "other_forms": [{"form": "[Zn(C₃H₄N₂)₂(H₂O)₃]²⁺", "spin": "singlet", "shape": "trigonal bipyramidal", "donors": {"ring N of C₃H₄N₂": 2, "H₂O": 3}, "the_ligands'_movable_protons_are_on": {"ring N": 2}, "free_energy_above_it_with_no_outer_waters_kJ_per_mol": {"ωB97M-V": -3.4, "PBE0-D3(BJ)": -7.9, "r²SCAN-D4": -3.1, "LC-ωPBE-D3(BJ)": -11.7}}, {"form": "[Zn(C₃H₄N₂)₂(H₂O)₂]²⁺", "spin": "singlet", "shape": "tetrahedral", "donors": {"ring N of C₃H₄N₂": 2, "H₂O": 2}, "the_ligands'_movable_protons_are_on": {"ring N": 2}, "free_energy_above_it_with_no_outer_waters_kJ_per_mol": {"ωB97M-V": -4.2, "PBE0-D3(BJ)": -13.1, "r²SCAN-D4": -1.5, "LC-ωPBE-D3(BJ)": -20.0}}], "B3LYP-D4_harmonic_wavenumbers_cm⁻¹": "18 31 36 47 67 76 87 97 113 114 123 129 136 146 151 155 157 186 188 193 201 235 252 265 293 367 380 391 397 520 523 525 532 619 621 660 661 692 695 766 768 863 863 895 895 932 933 959 960 1072 1073 1096 1102 1136 1138 1199 1201 1277 1279 1375 1375 1457 1457 1533 1537 1576 1577 1578 1579 1580 1582 3272 3275 3288 3288 3292 3293 3596 3596 3752 3753 3754 3756 3831 3831 3832 3834", "B3LYP-D4_atoms_Å": "Zn 0.000 0.000 0.000; C 0.208 0.027 4.256; C 0.433 0.578 3.019; N -0.105 -0.252 2.053; C -0.643 -1.284 2.691; N -0.472 -1.147 4.021; H 0.466 0.358 5.258; H 0.942 1.502 2.760; H -1.151 -2.128 2.230; C 3.718 -2.054 0.059; C 2.620 -1.481 0.648; N 1.795 -0.972 -0.337; C 2.381 -1.231 -1.500; N 3.543 -1.883 -1.296; H 4.588 -2.557 0.473; H 2.369 -1.400 1.702; H 2.000 -0.965 -2.483; O -0.242 0.422 -2.156; O -1.934 1.073 0.129; O 0.987 1.953 0.113; O -1.190 -1.786 -0.425; H -2.078 1.756 -0.544; H -1.124 0.204 -2.500; H 1.742 2.044 -0.490; H -2.112 -1.596 -0.664; H -0.797 -1.804 4.729; H 0.414 2.713 -0.080; H -2.077 1.518 0.980; H -0.841 -2.316 -1.160; H 4.180 -2.196 -2.028; H -0.111 1.358 -2.376", "forms_compared_with_outer_waters": {"about": "Each is from its own search, and as DFT left it. Their free energies are by ωB97M-V and the learned potential's vibrations, and are unsure by about 10 kJ/mol. ", "forms": [{"form": "[Zn(C₃H₄N₂)₂(H₂O)₄]²⁺", "spin": "singlet", "shape": "octahedral", "donors": {"ring N of C₃H₄N₂": 2, "H₂O": 4}, "the_ligands'_movable_protons_are_on": {"ring N": 2}, "free_energy_kJ_per_mol": 0}, {"form": "[Zn(C₃H₄N₂)₂(H₂O)₃]²⁺", "spin": "singlet", "shape": "trigonal bipyramidal", "donors": {"ring N of C₃H₄N₂": 2, "H₂O": 3}, "the_ligands'_movable_protons_are_on": {"ring N": 2}, "free_energy_kJ_per_mol": 14}]}, "its_clusters_with_outer_waters": [{"hydrogen_bonds_given_to_the_outer_waters": 9, "hydrogen_bonds_taken_from_them": 2, "ωB97M-V_charge_on_them_e": 0.46, "B3LYP-D4_bonds_to_the_centre_Å": {"ring N of C₃H₄N₂": [2.088, 2.096], "H₂O": [2.173, 2.177, 2.221, 2.239]}, "ωB97M-V_chemical_potential_less_that_with_no_outer_waters_kJ_per_mol": -22.6}], "the_first_cluster's_B3LYP-D4_atoms_Å": "Zn 0.000 0.000 0.000; C 0.640 -0.558 4.196; C 0.900 0.049 2.991; N 0.074 -0.493 2.028; C -0.668 -1.410 2.640; N -0.354 -1.477 3.948; H 1.066 -0.419 5.186; H 1.618 0.830 2.757; H -1.429 -2.028 2.169; C 2.391 -3.437 -0.883; C 1.591 -2.668 -0.073; N 1.249 -1.510 -0.744; C 1.829 -1.573 -1.934; N 2.528 -2.722 -2.052; H 2.866 -4.403 -0.735; H 1.243 -2.869 0.936; H 1.766 -0.826 -2.720; O -0.214 0.718 -2.110; O -1.400 1.641 0.526; O 1.667 1.378 0.206; O -1.790 -1.203 -0.298; H -1.764 2.112 -0.254; H -0.617 0.030 -2.693; H 1.946 1.702 -0.683; H -2.434 -0.690 -0.828; H -0.786 -2.113 4.640; H 1.392 2.184 0.696; H -2.179 1.319 1.055; H -1.601 -2.005 -0.840; H 3.062 -3.007 -2.871; H -0.821 1.490 -2.165; O -5.172 -0.295 0.020; H -5.292 -1.252 0.113; H -4.629 -0.185 -0.793; O 0.527 4.340 -1.392; H 0.550 4.198 -0.421; H 1.183 3.707 -1.751; O -1.761 2.971 -1.876; H -0.982 3.580 -1.762; H -2.394 3.430 -2.448; O -3.483 0.247 -2.124; H -3.103 1.138 -2.057; H -2.920 -0.225 -2.780; O -1.283 -3.329 -1.970; H -1.951 -4.058 -2.027; H -0.423 -3.760 -1.848; O 4.333 0.788 -3.274; H 4.357 0.631 -4.231; H 4.295 -0.100 -2.883; O 0.373 3.545 1.307; H -0.401 2.935 1.234; H 0.350 3.929 2.195; O -1.564 -1.151 -3.577; H -1.432 -2.020 -3.124; H -1.439 -1.308 -4.524; O 2.094 2.158 -2.387; H 2.885 1.698 -2.752; H 1.332 1.552 -2.530; O -3.488 0.707 1.943; H -3.977 1.393 2.423; H -4.133 0.336 1.291; O -1.573 -3.276 5.793; H -0.938 -3.840 6.262; H -2.086 -2.851 6.499; O -3.147 -5.314 -2.114; H -3.686 -5.272 -2.921; H -3.790 -5.262 -1.389"}], "run_times": ["a search by a learned potential (OrbMol-v2, with a cheap continuum), with single points by B3LYP-D4 in C-PCM water in PySCF, 3 runs (3 to 25 atoms): 18 to 271 s each on 8 vCPUs (AMD EPYC, Intel Xeon).", "relaxation of the likeliest forms by B3LYP-D4 in C-PCM water, in PySCF, 3 runs (22 to 25 atoms): 117 to 836 s each on 8 vCPUs (AMD EPYC).", "a search by a learned potential (OrbMol-v2, with a cheap continuum), with single points and forces by B3LYP-D4 in C-PCM water in PySCF, 2 runs (25 atoms): 358 to 543 s each on 8 vCPUs (AMD EPYC, Intel Xeon).", "relaxation of the likeliest forms by B3LYP-D4 in C-PCM water, in PySCF, 2 runs (3 to 9 atoms): 17 to 33 s each on 4 vCPUs (AMD EPYC).", "vibrations by B3LYP-D4 in C-PCM water, in PySCF, 2 runs (3 to 9 atoms): 5 to 77 s each on 4 vCPUs (AMD EPYC).", "def2-TZVPD single points in PySCF, in four functionals in SMD water, and in ωB97M-V also in C-PCM and a vacuum, 8 runs (3 to 25 atoms): 11 to 1,101 s each on 4 vCPUs (AMD EPYC).", "vibrations by B3LYP-D4 in C-PCM water, in PySCF, 5 runs (22 to 31 atoms): 455 to 1,905 s each on 16 vCPUs (AMD EPYC).", "a search of outer waters by a learned potential (OrbMol-v2, with a cheap continuum), 7 runs (45 to 67 atoms): 758 to 1,915 s each on 32 vCPUs (AMD EPYC).", "relaxation with outer waters by B3LYP-D4 in C-PCM water, in PySCF, 5 runs (45 to 61 atoms): 362 to 1,027 s each on 16 vCPUs (AMD EPYC, Intel Xeon).", "def2-TZVPD single points in PySCF, in three functionals in SMD water, 4 runs (58 to 67 atoms): 796 to 1,723 s each on 32 vCPUs (AMD EPYC, Intel Xeon).", "vibrations with outer waters by B3LYP-D4 in C-PCM water, in PySCF, 10 runs (45 to 67 atoms): 1,220 to 4,412 s each on 32 vCPUs (AMD EPYC, Intel Xeon).", "def2-TZVPD single points in PySCF, in three functionals in SMD water, 3 runs (45 atoms): 519 to 800 s each on 16 vCPUs (AMD EPYC, Intel Xeon).", "a search by a learned potential (OrbMol-v2, with a cheap continuum), with single points and forces by B3LYP-D4 in C-PCM water in PySCF (31 atoms): 749 s on 16 vCPUs (AMD EPYC).", "relaxation of the likeliest forms by B3LYP-D4 in C-PCM water, in PySCF (31 atoms): 956 s on 16 vCPUs (AMD EPYC).", "def2-TZVPD single points in PySCF, in four functionals in SMD water, and in ωB97M-V also in C-PCM and a vacuum, 3 runs (28 to 31 atoms): 805 to 984 s each on 8 vCPUs (AMD EPYC).", "relaxation with outer waters by B3LYP-D4 in C-PCM water, in PySCF, 2 runs (64 to 67 atoms): 1,201 to 2,116 s each on 32 vCPUs (AMD EPYC)."]}